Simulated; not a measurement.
{"film": "amorphous InGaZnO₄ of low density (5.24 g/cm³)", "defect": "one added H", "series": "Added H atoms in amorphous InGaZnO₄ of low density (5.24 g/cm³), from site to site", "method": "Plane-wave PAW DFT in our DFT code, at the one k-point (¼, ¼, ¼) and at the film's own fixed lattice. r²SCAN found the structures, with the middle of a smooth cutoff at 330 eV in the searches and then at 540 eV. HSE06, DD-PBE0 and HISS are single points at those structures, at 510 eV. DD-PBE0 has 1/ε∞ = 0.307 of exact exchange, by the film's calculated ε∞, and HISS is a double range-separated hybrid. An even number of electrons was relaxed without spin, and then tested for a lower magnetic state in r²SCAN, but in the hybrids only at saddles with a narrow gap. \"HSE06, relaxed\" is no single point, but has each structure converged again in HSE06. At each charge DFT relaxed starting structures about the site, and for a full shell that stayed there a learned potential proposed more. The lowest form at the site was taken, which needn't be the lowest in the cell. Where hops were searched, it then settled, step by step, into any lower minimum that it reaches with its electrons kept, either over less than 0.2 eV or, if that minimum is no hop away, by a way no higher than its lowest hop. Values are for the settled form unless they say otherwise. H was searched throughout one sphere, of radius 3.5 Å about an O, so its forms lie at different places. At +1 it's a hydroxyl. At −1 it was searched as H⁻ on metal, and separately as a hydroxyl beside two electrons that metals trap within 4.2 Å of the H, and a level takes the lower of those in each method unless it says otherwise. That second search mostly began by drawing two metals together as the O between them made way. It had no learned potential, hops or settling, so how fast its form arises is unknown, and charge 0 wasn't started from it. A formation energy has the Fermi level at the conduction edge, counts O from ½O₂ and H from ½H₂ at rest, and has Kumagai and Oba's correction for a charge's images. A level (q/q′) is the Fermi level at which those charges tie. Levels are counted from the same method's conduction edge in the perfect cell, with its atoms at rest, so a negative one is in the gap and a positive one in the band. That edge is at Γ, from a 2×2×2 mesh. Electrons that spread over more than a quarter of the atoms are the band's, and give no value. Atoms' shares and charges, lengths and harmonic wavenumbers are r²SCAN's. A free energy adds the ideal gas and three modes for each atom that comes or goes, and no other change in the film's vibrations or edges. To see whether the glass itself had relaxed, each full shell's form was undone, with any missing O put back in the best of up to 25 holes. A form one hop away wasn't, and may include such a gain. It's the end of one of the lowest few hops, and others may end lower. In, Ga and Zn count as bonded to O within 2.65, 2.35 and 2.5 Å, and to H within 2.45, 2.2 and 2.25. A bond to O is broken or made if it passes that by 0.15 Å on both sides. Coordinates are in Å from the O, the vacant site, the H or the middle of two H.", "film's_making": "The film is modelled by 8 cubic, periodic and stoichiometric cells of 168 atoms, with no surface and no hydrogen of their own. A learned potential cooled each from a melt, at 10 K/ps from 1,900 to 700 K, in a swollen box that it then released, which left it less dense, with wider voids. r²SCAN relaxed the cells to zero pressure, though a cube keeps a shear stress of about 1 GPa, and aged them: it put a vacancy (neutral, and +2) or a proton at each O, or a hydride beside each metal atom, relaxed, undid that and relaxed again, and kept any form that was over 0.04 eV lower with no O–O or metal–metal bond. A wider search can still find lower ones. A sputtered or ALD film isn't made so, and its structure may differ.", "known_errors": "At 34 sites r²SCAN's search was repeated with twice the effort and another seed. Of their 60 forms, 49 kept their energy within 0.05 eV. Seven came out lower, by up to 0.4 eV (about 30% of r²SCAN's gap), and four higher, by up to 0.75. Forms in five compositions were relaxed again in cells eight times as large, in r²SCAN at the lower cutoff and with no new search. Some bare vacancies then gave their electrons to the band, and fell by 0.4 to 1.5 eV (30% of r²SCAN's gap or more), so the small cell can hold forms that a film wouldn't. They were all three neutral ones whose filled level lay within 0.3 eV of the conduction edge, three of 13 from there to 0.7, and seven of nine at +1 within 0.6, but none of 13 deeper forms. With electrons kept at the defect, 39 levels moved by 0.05 eV (root mean square; 4% of that gap), and 81 formation energies by 0.06, but 20 others, in which more than five atoms move over 0.5 Å, by 0.18 (15%). At the same structures, 16 r²SCAN levels differed in VASP by 0.04 eV, and 40 formation energies by 0.07 (root mean squares; 3 and 5% of the gap). From each method's conduction edge, 29 levels lay on average 0.57 eV higher in r²SCAN than in the RPA with G₀W₀'s edge, and 0.40 higher in HSE06 (19 and 14% of G₀W₀'s gap). DD-PBE0's and HISS's differed from the RPA's by 2 and 5% of it (root mean squares), though their gaps are 17% wider. Those tests were made before the hydroxyl was searched at −1. With about twice the starts its energy stayed within 0.05 eV at 17 of 24 sites, fell at six, by up to 0.3 eV (about 25% of r²SCAN's gap), and rose at one, by 0.4. A site then also starts from the whole cell's other minima, which lowered about one in eight, by a median of 0.3 eV and up to 1.2. Others may be missed by as much. In cells eight times as large, 20 forms with two electrons trapped beside one H were relaxed again too. Five of the nine whose filled level lay over r²SCAN's conduction edge or within 0.3 eV of it gave them to the band, but none of 11 deeper ones. With their electrons kept, their levels moved by 0.05 eV (root mean square; 3% of r²SCAN's gap). With the hydroxyl, 13 r²SCAN levels differed in VASP by 0.02 eV (2% of the gap), and 11 lay on average 0.57 eV over the RPA's, HSE06's 0.36 over, DD-PBE0's 0.04 under and HISS's 0.06 over (19, 12, 1 and 2% of G₀W₀'s gap). The correction for images puts its whole charge at the H, which by a model of two point charges lowers its level by about 0.02 eV.", "lab_check": "We found no measured thermodynamic level or formation energy of this defect in an amorphous film, so those and their trends with composition are unchecked. r²SCAN and HSE06 make H a shallow donor in crystalline ZnO, In₂O₃ and β-Ga₂O₃, as H or muonium is observed to be, while DD-PBE0 and HISS put its (+1/−1) level 0.3 eV under β-Ga₂O₃'s conduction edge. In dense amorphous InGaZnO₄ each method makes the lowest H⁺ stabler than the lowest H⁻ up to the conduction edge, in all eight cells, and in HSE06 no neutral atom was stable at any of 58 sites, as measured carriers and muons imply. A hydroxyl beside two trapped electrons, which was searched after that check, is stabler than the cell's lowest H⁺ at the edge in one of them in DD-PBE0 and HISS, and in none in r²SCAN or HSE06. With no bar set, H⁻'s filled level there (at the 50 or so sites where it stood out from the valence band) was on average 27% shallower in HSE06 than a measured state that grows with H but may be OH's, and 3 to 6% deeper in HISS and DD-PBE0. Five of hydrogen's harmonic wavenumbers in crystalline ZnO and In₂O₃ were 5.3% from measured ones in r²SCAN (root mean square, with the stretches' anharmonicity taken out), which just misses our bar of 5%. HSE06's gap of amorphous InGaZnO₄ is 21% under measured ones, and DD-PBE0's and HISS's are 8 to 9% over.", "cell": {"atoms": "In24 Ga24 Zn24 O96", "side_Å": 13.43, "film's_density_g/cm³": 5.24}, "site": "cell 7, site 77, an O that was chosen at random, apart from its cell's others, but its defect then led to a lower form of the cell, in which it needn't be a typical one", "cell's_gap_eV": {"r²SCAN": 1.31, "HSE06": 2.44, "DD-PBE0": 3.69, "HISS": 3.32, "HSE06, relaxed": 2.49}, "calculated_static_permittivity_in_the_correction": 10.0, "charges": [{"charge": "+1", "starting_structures": "48, of which 8 went to another place or bonding", "hydrogen_is": "a hydroxyl", "hydrogen": [{"nearest_O_Å": 0.986, "next_O_Å": 1.92, "between_those_O_Å": 2.9, "nearest_O's_metals": "Zn at 2.12 Å (4 O), In at 2.29 Å (5 O), In at 2.60 Å (6 O)", "Bader_charge_e": 0.6}], "from_the_chosen_site_Å": 3.31, "film's_change": {"furthest_move": "Zn by 2.66 Å", "move_over_0.5_Å": "3 Zn and 6 O", "bonds_broken": "2 In–O and 5 Zn–O", "bonds_made": "1 In–O and 3 Zn–O"}, "atoms_within_3.5_Å_xyz": "H 0.00 0.00 0.00; O 0.14 0.68 -0.70; O -0.13 -1.05 1.61; Zn 0.15 -0.39 -2.54; Zn 1.81 -0.82 1.67; In 1.84 2.09 -0.09; In -1.56 2.39 0.29; O 0.41 -2.24 -1.84; O 2.53 0.95 1.53; O -1.70 1.42 2.19; Ga -0.98 -2.94 -0.87; O 2.83 -1.60 0.10; O -2.47 -1.87 -1.00; O 0.31 3.36 0.34; Zn 3.02 -0.62 -1.58", "H's_wavenumbers_cm⁻¹": [3356, 995, 894], "formation_energy_eV": {"r²SCAN": -1.39, "HSE06": -1.3, "DD-PBE0": -0.79, "HISS": -1.0, "HSE06, relaxed": -1.27}, "of_which_the_images'_correction_in_r²SCAN_eV": 0.1}, {"charge": "0", "searched_without": "any start from the hydroxyl beside trapped electrons, which with one electron may be a form too, and the lowest", "starting_structures": "2, of which 2 gave electrons to the conduction band", "no_form": "r²SCAN found none here, and the hybrids weren't tried."}, {"charge": "−1", "searched_as": "H⁻ on metal", "starting_structures": "45, of which 13 went to another place or bonding and 3 gave electrons to the conduction band", "hydrogen_is": "H on metal", "hydrogen": [{"nearest_O_Å": 2.396, "its_metals": "In at 1.84 Å (4 O), In at 1.87 Å (4 O)", "Bader_charge_e": -0.39}], "from_the_chosen_site_Å": 2.9, "film's_change": {"furthest_move": "O by 0.92 Å", "move_over_0.5_Å": "5 O, 2 In and 1 Zn", "bonds_broken": "4 In–O and 2 Zn–O", "bonds_made": "3 In–O and 1 Zn–O"}, "atoms_within_3.5_Å_xyz": "H 0.00 0.00 0.00; In -1.24 -0.42 -1.29; In 0.14 1.78 0.56; O 2.24 -0.08 -0.84; O -0.44 0.81 2.41; O -2.66 0.37 0.07; O -0.43 2.30 -1.43; Zn -2.12 -0.06 1.87; O 1.40 -1.50 1.97; O -1.01 -2.47 -1.01; Zn 2.63 -1.43 0.33; O 0.08 -0.36 -3.08; Zn 1.93 -0.94 -2.55; O 1.97 2.69 0.59", "H's_wavenumbers_cm⁻¹": [1525, 1088, 666], "highest_filled_Kohn–Sham_level_with_over_8%_on_H,_where_near_or_over_the_valence_edge_eV": {"HSE06": -1.79, "DD-PBE0": -3.0, "HISS": -2.59, "HSE06, relaxed": -1.85}, "formation_energy_eV": {"r²SCAN": 0.96, "HSE06": 0.7, "DD-PBE0": 0.11, "HISS": 0.24, "HSE06, relaxed": 0.66}, "of_which_the_images'_correction_in_r²SCAN_eV": 0.1, "a_lower_form_one_hop_away": {"hop": "from H on metal to a hydroxyl", "barrier_in_r²SCAN_eV": 0.45, "formation_energy_eV": {"r²SCAN": 0.7, "HSE06": 0.38, "DD-PBE0": -0.13, "HISS": 0.13, "HSE06, relaxed": 0.32}}}, {"charge": "−1", "searched_as": "a hydroxyl beside two trapped electrons", "starting_structures": "97, of which 11 went to another place or bonding, 38 gave electrons to the conduction band and 13 trapped their charge elsewhere in the film", "hydrogen_is": "a hydroxyl", "hydrogen": [{"nearest_O_Å": 0.967, "next_O_Å": 2.37, "between_those_O_Å": 2.77, "nearest_O's_metals": "Zn at 1.98 Å (4 O), In at 2.15 Å (5 O), In at 2.31 Å (4 O)", "Bader_charge_e": 0.6}], "trapped_electrons": {"of_the_highest_filled_level": "In with 4 O has 19% (and gains 0.54 e), In with 4 O has 15% (and gains 0.52 e)", "closest_of_those_metals": "In–In at 2.74 Å, against 3.66 in the perfect film"}, "from_the_chosen_site_Å": 2.12, "film's_change": {"furthest_move": "O by 1.64 Å", "move_over_0.5_Å": "4 O, 2 In and 1 Zn", "bonds_broken": "3 In–O and 1 Zn–O", "bonds_made": "2 In–O"}, "atoms_within_3.5_Å_xyz": "H 0.00 0.00 0.00; O -0.08 0.96 -0.07; O 1.72 -0.54 -1.54; Zn 0.52 1.77 1.63; O -2.16 -1.33 0.43; In -2.07 1.74 0.14; In 1.55 1.54 -1.61; O 0.83 0.16 2.59; Zn 0.55 -1.87 -2.41; O -2.56 0.92 -1.66; In -2.62 -1.16 -1.64; O -1.06 -2.68 -1.65; Zn -1.22 -3.06 0.69; Ga -0.35 -1.04 3.23; O -1.24 2.49 1.98; O 0.03 1.69 -3.05", "H's_wavenumbers_cm⁻¹": [3726, 721, 667], "trapped_electrons'_Kohn–Sham_level_eV": {"r²SCAN": -0.21, "HSE06": -0.82, "DD-PBE0": -1.88, "HISS": -1.29, "HSE06, relaxed": -0.98}, "formation_energy_eV": {"r²SCAN": 0.36, "HSE06": -0.04, "DD-PBE0": -0.59, "HISS": -0.46, "HSE06, relaxed": -0.07}, "of_which_the_images'_correction_in_r²SCAN_eV": 0.09, "relaxed_at_+1,_in_r²SCAN_at_the_lower_cutoff": {"over_the_form_given_at_+1_eV": 1.25, "film's_furthest_atom_from_its_first_place_Å": 1.08}}], "level_(+1/−1)_from_the_conduction_edge_eV": {"r²SCAN": 0.88, "HSE06": 0.63, "DD-PBE0": 0.1, "HISS": 0.27, "HSE06, relaxed": 0.6}, "that_level_with_each_form_at_−1_eV": {"searched as H⁻ on metal": {"r²SCAN": 1.18, "HSE06": 1.0, "DD-PBE0": 0.45, "HISS": 0.62, "HSE06, relaxed": 0.96}, "searched as a hydroxyl beside two trapped electrons": {"r²SCAN": 0.88, "HSE06": 0.63, "DD-PBE0": 0.1, "HISS": 0.27, "HSE06, relaxed": 0.6}}, "that_level_with_the_lower_forms_one_hop_away_eV": {"r²SCAN": 0.88, "HSE06": 0.63, "DD-PBE0": 0.1, "HISS": 0.27, "HSE06, relaxed": 0.6}, "stable_charge_at_the_conduction_edge,_before_any_hop": {"r²SCAN": "+1", "HSE06": "+1", "DD-PBE0": "+1", "HISS": "+1", "HSE06, relaxed": "+1"}, "those_methods_agree_on_it": true, "repeats": [{"method": "Exact exchange with RPA correlation in our DFT code, on r²SCAN's orbitals, with a screening cutoff of 200 eV and at the same k-point and structures. The program warns of so coarse a mesh, but in one InGaZnO₄ cell a 2×2×2 one moved a level and two barriers by under 0.01 eV (about 1% of a barrier). The gap and the edge are G₀W₀'s, on r²SCAN, with a 2×2×2 mesh and a screening cutoff of 100 eV, and the images' correction is r²SCAN's.", "cell's_gap_eV": 2.99, "level_(+1/−1)_with_the_first_form_at_−1,_from_the_conduction_edge_eV": 0.49}], "notes": ["Adding this defect and undoing it lowered the cell by 0.36 eV in r²SCAN, so the search began again from the lower cell, in which the chosen O may have moved, and all values are counted from that.", "In the first form at −1, the film doesn't go back once the defect is undone, but in r²SCAN stays 0.09 eV over where it began.", "In the second form at −1, in r²SCAN, the highest filled level lies over the conduction edge or within 0.3 eV of it, so in a larger cell the band may take its electrons.", "In the second form at −1, the film doesn't go back once the defect is undone, but in r²SCAN stays 0.13 eV over where it began."], "note_on_the_runs": "A run of rough relaxations has up to four, with the time of all and the steps of the longest.", "run_times": ["rough r²SCAN relaxations of a search, in our DFT code, 62 runs (168 to 169 atoms): 51 to 724 s each on 8 vCPUs (AMD EPYC).", "relaxations with a learned potential, and not DFT, 4 runs (169 atoms): 6 to 8 s each on one shared H100.", "r²SCAN relaxation and single point, in our DFT code, 8 runs (168 to 169 atoms): 281 to 539 s each on 8 vCPUs (AMD EPYC, Intel Xeon).", "single points in HSE06, DD-PBE0, HISS, with the search for lower states, in our DFT code, 3 runs (168 to 169 atoms): 49 to 53 s each on one H200.", "HSE06 relaxation and single point, in our DFT code, 3 runs (168 to 169 atoms): 24 to 41 s each on one H200.", "r²SCAN force constants by finite differences, in our DFT code, 3 runs (169 atoms): 220 to 624 s each on 8 vCPUs (AMD EPYC, Intel Xeon).", "the molecule H₂ in each method, in our DFT code (2 atoms): 47 s on one H200.", "rough r²SCAN relaxations of a search, in our DFT code, 27 runs (168 to 169 atoms): 234 to 2,620 s each on 4 vCPUs (AMD EPYC, Intel Xeon).", "single points in HSE06, DD-PBE0, HISS, with the search for lower states, in our DFT code (169 atoms): 50 s on one H100.", "HSE06 relaxation and single point, in our DFT code (169 atoms): 28 s on one H100.", "single point with r²SCAN, then GW, in our DFT code (168 atoms): 48 s on one H200.", "single point with r²SCAN, then the RPA, in our DFT code, 2 runs (169 atoms): 112 to 113 s each on one H200.", "single points in r²SCAN, HSE06, DD-PBE0, HISS, with the search for lower states, in our DFT code (168 atoms): 125 s on one H200.", "single points in HSE06, with the search for lower states, in our DFT code (168 atoms): 46 s on one H200.", "r²SCAN relaxation and single point, in our DFT code (168 atoms): 15 s on one H200."]}